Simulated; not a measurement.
{"formula": "Na4MgTeO6", "space_group": "C2", "property": "point defect", "of": {"defect": "Ho on Na's site", "site": ["Na", "2b", 0, 0.1597, 0.5]}, "method": {"name": "DD-RSH-CAM supercell at one k-point, with the atoms held where r²SCAN left them after a search in PBEsol, and corrected for its size, with the 4f electrons of Ho held in the core, as many as Ho³⁺ has", "program": "VASP 6.6.1, with our DFT code for the band gap and the permittivities, and pydefect 0.10.1 for the correction", "known_error": "This sort of defect wasn't checked systematically, but donors' levels deeper than 0.1 eV were 0.4 eV from measured ones on average, and anion vacancies' 0.2 eV; any level at which the 4f shell of Ho gains or loses an electron is missing, and so is any charge that needs one."}, "notes": ["VASP then ran DD-RSH-CAM on three of the defect's structures and on the perfect cell, with the atoms held. Those are the states that were stable in r²SCAN or might become so, and the hybrid hasn't tested any other charge. The valence-band top is the perfect cell's highest level, moved by r²SCAN's step from its k-point to the true top, and the gap of 7.0 eV is DD-RSH-CAM's by our DFT code. These values leave out spin–orbit coupling, which hardly changes the ground state's gap. DD-RSH-CAM's share of exact exchange falls from 100% at short range to 34% at long range, which is the inverse of the crystal's electronic permittivity, and is half way between at 0.3 Å.", "Only the nearest neighbours are listed, so longer bonds may be left out.", "In our tests on nine oxides of Zn, Cd or main-group metals, DD-RSH-CAM's gap was always wider than the measured one, by 0.7 eV on average. So this gap may be too wide, and levels may lie nearer one edge or both than is given.", "The remaining notes are on the crystal's structure and ground state.", "The gap in r²SCAN is typically 20 to 30% too narrow, by our tests."], "caution": "Some of these results are doubtful; see the notes after them.", "structure": {"cell": {"a": 5.449, "b": 9.397, "c": 5.67, "beta": 109.25}, "sites": [["Na", "2a", 0, 0, 0], ["Na", "2a", 0, 0.3177, 0], ["Na", "2a", 0, 0.6637, 0], ["Na", "2b", 0, 0.1597, 0.5], ["Mg", "2b", 0, 0.8273, 0.5], ["Te", "2b", 0, 0.4927, 0.5], ["O", "4c", 0.2001, 0.6477, 0.7077], ["O", "4c", 0.225, 0.4811, 0.296], ["O", "4c", 0.2361, 0.351, 0.709]], "relaxed_in": "r²SCAN", "starting_structure": "a guess, made by putting other elements into another crystal's structure, and relaxing or resizing it with learned potentials"}, "values": {"host_band_gap_eV": 6.98, "stable_charges": [2, 0], "further_charges_may_be_stable": true, "transition_levels": [{"charges": "+2/0", "above_valence_band_eV": 5.44, "below_conduction_band_eV": 1.54}]}, "ground_state": {"method": "r²SCAN", "program": "our DFT code", "energy_above_hull_meV_per_atom": 0, "magnetic_order": "none"}, "notes_on_the_results": {"notes": ["Charges from +2 to 0 were calculated, in a supercell of 96 atoms whose images lie 10.9 Å apart. There, at one mean-value k-point, away from Γ, VASP relaxed 14 defect structures with PBEsol, and then, with r²SCAN, the best at each charge that the defect held. A relaxation stops, often at its first step in the second functional, once it is predicted to gain under 4 meV more in the first or 8 meV in the second, and that gain is counted. One that runs out of steps may have up to 50 meV left. The size correction (after Kumagai and Oba) uses a static permittivity of 6.8 to 10.8 by axis. Of three sites it is on the one that is lowest at a charge of +2, by 0.00 and 0.31 eV in PBEsol. Its other charges were started only there, and on another site its levels may differ. Of the four sites that Na has, only three were calculated.", "As the Fermi level rises through the gap, the defect's charge goes from +2 to 0. (+2/0) lies 5.44 eV above the valence-band top and 1.54 eV below the conduction-band bottom. It takes more than one electron at once (negative U), and there the charge +1 lies 0.24 eV higher. No negative state was found to be stable in the gap.", "Counting from the valence-band top, the study from r²SCAN's energies, in HSE06's gap of 4.6 eV, has (+2/0) at 3.44 eV. That puts (+2/0) 1.16 eV below HSE06's conduction-band bottom.", "At a charge of +2, it has 6 O at 2.24 Å, where Na had 6 O at 2.30 Å. At a charge of 0, it has 6 O at 2.13 to 2.37 Å, where Na had 6 O at 2.30 Å.", "At a charge of 0, DD-RSH-CAM leaves a force of 1.1 eV/Å, net of any in the perfect cell, on an atom, so that state might gain up to some tenths of an eV by relaxing.", "The 4f electrons of Ho are held in the core, so any band edge, level or trapping that they would bring is left out. No run was made at a negative charge, since the search stops where PBEsol shows no level of the defect's own for more electrons, so such a state isn't ruled out.", "Another form of this crystal is 1 meV per atom lower, so this one may be unstable to a distortion that this supercell can't hold."]}, "run_times": {"this_property": ["Our DFT code, r²SCAN DFPT permittivity and Born charges with their ground state (12 atoms, 84 k-points, further k-points of its own for the field's response): 11 s on 16 vCPUs (Intel Xeon).", "Our DFT code, RPA@r²SCAN dielectric matrix at one q-point with its ground state (12 atoms, 5 k-points, 1,230 empty bands, 150 eV screening cutoff): 26 s on 16 vCPUs (Intel Xeon).", "Our DFT code, DD-RSH-CAM single point (12 atoms, 36 k-points): 26 s on 16 vCPUs (Intel Xeon).", "Our DFT code, DD-RSH-CAM's screened stand-in single point with band energies (12 atoms, 36 k-points, bands at 1 k-point): 24 s on 16 vCPUs (AMD EPYC).", "Our DFT code, r²SCAN single point (12 atoms, 84 k-points): 12 s on 4 vCPUs (Intel Xeon).", "Our DFT code, HSE06 single point with band energies (12 atoms, 36 k-points, bands at 1 k-point): 48 s on 16 vCPUs (Intel Xeon).", "Our DFT code, r²SCAN single point with band energies (12 atoms, 135 k-points, bands at 4 k-points): 17 s on 4 vCPUs (Intel Xeon).", "Our DFT code, r²SCAN DFPT Γ-point phonons, permittivity and Born charges with their ground state (12 atoms, 84 k-points, further k-points of its own for the field's response): 41 s on 16 vCPUs (Intel Xeon).", "pydefect, finite-size charge corrections, 12 runs: 1 to 3 s each on 4 vCPUs, summing to 24 s.", "Its runs, timed or not, include those on the perfect crystal, and the semilocal search for the defect's structures."]}}